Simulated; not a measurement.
{"formula": "BaSrS2", "space_group": "P4/mmm", "property": "orbital make-up of the electronic states", "method": {"name": "r²SCAN+rVV10, with Löwdin's projections of the states", "program": "our DFT code", "known_error": "In our tests on 61 crystals, our DFT code and VASP agreed within 0.05 eV on a centre and 1 point on a share nine times in ten, but another choice of orbitals often changes a share by 10 to 60% of itself, and typically moves a centre by 0.1 eV, or by 0.3 for an early metal's d and 0.7 for a metal's p."}, "notes": ["Our DFT code projects the states on free atoms' orbitals, made orthogonal by Löwdin's method, and our own script averages over energy, so counts and shares are approximate.", "A shell's centre is the mean energy of the middle 80% of its filled states, over all its element's atoms, and its marks are the means around their 10% and 90% points. Its count includes its share of the bonds, so a formally empty shell has one too.", "Energies are from the valence-band top, and states are counted down to −17 eV. A shell may have gaps between its marks, so its centre is a mean and needn't be a level. Weight in a distant band can pull a mark far out, and the centre too.", "The shares of the highest filled and the lowest empty state are means over any states that are degenerate with them. Those within 0.3 eV can differ, since a flatter band nearby can outweigh that state.", "The rest of the states lies in shells that aren't named, such as most elements' outer s, or in no orbital, as between the atoms. Most metals' empty p shells aren't projected on, so their neighbours' counts and shares take in part of that weight.", "The empty d shells of Ba and Sr are projected on for the shares, and not for the counts.", "The d shells of Ba and Sr are wide enough to take in part of the neighbours' states, so their weight in the filled states can be too high.", "These states are calculated without spin–orbit coupling, which would split Ba 5p.", "The remaining notes are on the crystal's structure and ground state.", "The gap in r²SCAN+rVV10 is typically 20 to 30% too narrow, by our tests."], "caution": "The crystal's structure or ground state is in some doubt; see the notes after the results.", "values": {"filled_shells": {"Ba 5p": {"electrons_per_atom": 6.0, "centre_eV": -11.24, "lower_mark_eV": -12.0, "upper_mark_eV": -9.8}, "S 3p": {"electrons_per_atom": 5.5, "centre_eV": -0.95, "lower_mark_eV": -1.7, "upper_mark_eV": -0.3}}, "shares_within_0.3_eV_of_the_valence_band_top_percent": {"S 3p": 88, "Ba 5d": 4, "Sr 4d": 3, "the rest": 5}, "shares_within_0.3_eV_of_the_conduction_band_bottom_percent": {"Ba 5d": 54, "Sr 4d": 42, "S 3p": 2, "the rest": 3}, "shares_of_the_highest_filled_state_percent": {"S 3p": 96, "the rest": 4}, "shares_of_the_lowest_empty_state_percent": {"Ba 5d": 59, "Sr 4d": 39, "the rest": 2}}, "structure": {"cell": {"a": 4.401, "c": 6.221}, "sites": [["Ba", "1a", 0, 0, 0], ["Sr", "1d", 0.5, 0.5, 0.5], ["S", "1b", 0, 0, 0.5], ["S", "1c", 0.5, 0.5, 0]], "relaxed_in": "r²SCAN+rVV10", "starting_structure": "a calculated one from the Open Quantum Materials Database"}, "ground_state": {"method": "r²SCAN+rVV10", "program": "our DFT code", "energy_above_hull_meV_per_atom": 36, "magnetic_order": "none"}, "notes_on_the_results": {"notes": ["The highest energy at which Ba 5p holds most of the states is −11.02 eV, with no empty range between that and the next filled states.", "The remaining notes are on the crystal's structure and ground state.", "Another structure of this formula, one from Alexandria in space group R-3m, lies 23 meV per atom below the crystal."]}, "run_times": {"this_property": ["Our DFT code, r²SCAN+rVV10 single point with density of states, 2 runs (4 atoms, 144 k-points, 1,521-point k-mesh for the density of states): 21 s each on 4 vCPUs (Intel Xeon).", "Of these, the runs added for the analysis of the shells (methods run: r²SCAN+rVV10) used 84 vCPU-seconds.", "Of these, the runs added for the analysis of the band edges (methods run: r²SCAN+rVV10) used 84 vCPU-seconds.", "A calculation may also rest on runs that weren't added for it."]}}